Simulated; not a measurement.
{"formula": "W", "space_group": "Im-3m", "property": "dilute substitutional solute", "of": {"solute": "Sr"}, "method": {"name": "r²SCAN supercell, relaxed in a fixed cell and corrected for its strain", "program": "dft", "known_error": "In pure non-magnetic metals, plain r²SCAN missed 22 measured heats of solution by 0.13 eV on average and up to 0.5, 32 changes of volume by 0.6 Å³ and up to 3.8, with transition metals' the worst, and 18 bindings with a vacancy by 0.07 eV and up to 0.2, and all three heats at saturation were 0.3 to 0.7 eV too high."}, "notes": ["One atom of Sr took the place of one of W in a supercell of 54 atoms that repeats every 9.5 Å, and the atoms were relaxed in the fixed cell.", "No site between the atoms was calculated. Each relaxation kept its starting symmetry, so a lower form with less would have been missed. Zero-point motion and the entropy of vibrations are left out.", "The values leave out spin–orbit coupling."], "structure": {"cell": {"a": 3.169}, "sites": [["W", "2a", 0, 0, 0]], "relaxed_in": "r²SCAN", "starting_structure": "a measured one from the Crystallography Open Database"}, "values": {"replaces": "W", "heat_of_solution_from_its_element_eV": 6.09, "heat_of_solution_at_saturation_eV": 6.09, "change_of_volume_Å3_per_solute_atom": 7.6, "strongest_binding_with_a_neighbouring_vacancy_eV": 1.45}, "ground_state": {"method": "r²SCAN", "program": "dft", "energy_above_hull_meV_per_atom": 0, "magnetic_order": "none"}, "notes_on_the_results": {"notes": ["Its heat of solution is 6.09 eV, counted from fcc Sr (space group Fm-3m, ferromagnetic in r²SCAN, unlike the real metal; the moments lower it by about 8 meV per atom). None of the compounds of Sr that were calculated would form first, so the heat at saturation is the same. The higher that is, the less dissolves.", "Relaxing moves the nearest atoms: 14 W by 0.06 Å outwards on average. By the cell's stress and the host's bulk modulus, each atom of Sr would swell the crystal by 7.6 Å³, or 48% of a mean atom's volume. For the fixed cell's strain, 0.04 eV has been taken off its energy there. No moment was put on the solute.", "Its binding energy with a vacancy of W at 2.74 Å is 1.45 eV, so they attract. There the Sr moves 0.86 Å towards the empty site, which is 31% of the way. With other neighbours it is 0.03 eV for W at 3.17 Å. Each is counted from the solute and the vacancy in cells of their own, with every cell corrected for its strain."]}, "run_times": {"this_property": ["Choice of a supercell: 3 s on 16 vCPUs (Intel Xeon).", "r²SCAN single point, 3 runs (1 atom, 24×24×24 k-mesh): 5 s each on 4 vCPUs (AMD EPYC), summing to 15 s.", "r²SCAN single point, 8 runs: from 19 s (54 atoms, 3×3×3 k-mesh, spin-polarised) to 2.5 min (53 atoms, 256 k-points) on 16 vCPUs (AMD EPYC), summing to 8.7 min.", "r²SCAN relaxation in a fixed cell, 8 runs (3×3×3 k-mesh): from 15 s (54 atoms, 4 steps) to 81 s (53 atoms, 8 steps) on 16 vCPUs (AMD EPYC), summing to 4.8 min.", "Together these used 3.6 vCPU-hours.", "Its runs, timed or not, include those on the perfect crystal, but not any shared ones behind its elements' energies and its competing phases."]}}